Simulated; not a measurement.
{"formula": "LiYF4", "space_group": "I4_1/a", "property": "sound speeds, the Debye temperature, and rough estimates of the thermal conductivity", "method": {"name": "Christoffel's equation for sound, starting from the crystal as relaxed in LDA", "program": "dft", "run_in": "LDA", "by_quantity": ["Debye temperature, longitudinal speed of sound, transverse speed of sound: LDA, from the elastic constants"], "in_general": "The elastic constants, from strained cells in the ground state's own method, give the speeds and the Debye temperature. Cahill's model gives the conductivity of a glass, and Slack's formula a rough one for the crystal, with no scattering calculated and the anharmonicity guessed from Poisson's ratio. In our test on 51 measured crystals, with r²SCAN's elastic constants, Slack's was typically off by a factor of 2.6, either way. The ground state's own program gives the stresses. Our own scripts fit the elastic constants to them, and apply the published formulas."}, "values": {"longitudinal_sound_speed_of_a_polycrystal_in_km/s": 5.79, "shear_sound_speed_of_a_polycrystal_in_km/s": 2.82, "Debye_mean_of_the_sound_speeds_in_km/s": 3.14, "highest_sound_speed_in_any_direction_in_km/s": 6.61, "lowest_sound_speed_in_any_direction_in_km/s": 1.81, "acoustic_impedance_of_a_polycrystal_in_MRayl": 24.5, "Debye_temperature_from_the_elastic_constants_in_K": 417, "least_lattice_thermal_conductivity_at_300_K_by_Cahill's_model_in_W/(m_K)": 1.08, "lattice_thermal_conductivity_at_300_K_by_Slack's_formula_in_W/(m_K)": 2.0}, "structure": {"origin_choice": 2, "cell": {"a": 5.063, "c": 10.541}, "sites": [["Li", "4a", 0, 0.25, 0.125], ["Y", "4b", 0, 0.25, 0.625], ["F", "16f", 0.1631, 0.029, 0.7938]], "relaxed_in": "LDA", "starting_structure": "a measured one from the Crystallography Open Database"}, "notes_on_the_results": {"notes": ["Sound, from the elastic constants by the DFT code's LDA: in a polycrystal 5.79 km/s lengthwise and 2.82 in shear, from a bulk modulus of 96.7 GPa, a shear modulus of 33.6 GPa and a density of 4.22 g/cm³. Its acoustic impedance is 24.5 MRayl.", "The three waves' speeds in km/s are 5.68, 3.15 and 2.22 along a; 6.61, 3.15 and 3.15 along c. Over all directions they range from 1.81 to 6.61.", "Debye temperature: 417 K, from a mean speed of 3.14 km/s, which is over the single crystal's directions and weights the slowest waves most.", "Cahill's model gives 1.08 W/(m K) at 300 K for the conductivity that its lattice would have as a glass, which is roughly the least that it could have.", "Slack's formula gives 2 W/(m K) at 300 K, for 12 atoms in the primitive cell and a Grüneisen parameter of 2.09, which is only guessed from Poisson's ratio, 0.34. No scattering of phonons was calculated."]}, "run_times": {"this_calculation": ["LDA relaxation in a fixed cell for the elastic constants, 3 runs (12 atoms, 128 k-points): from 5 s (1 step) to 16 s (5 steps) on 4 vCPUs (AMD EPYC), summing to 37 s.", "LDA relaxation in a fixed cell for the elastic constants, 2 runs (12 atoms, 128 k-points, 5 steps): 18 s each on 16 vCPUs (AMD EPYC).", "Together these used 12 vCPU-minutes."]}}